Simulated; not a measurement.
{"formula": "KLiTcF6", "space_group": "P-31c", "property": "effective masses", "method": {"name": "r²SCAN without spin–orbit coupling or phonons, as the bare bands' conductivity masses, averaged over each edge's carriers at 300 K", "program": "The DFT code and BoltzTraP2 26.3.1"}, "notes": ["A carrier's mass is the harmonic mean over directions.", "The distance to the next band is the least at one k-point, among the states within 0.1 eV of the edge.", "A density-of-states mass is that of one band with both spins which would hold as many carriers.", "The moments are held in their order, which a real crystal may have lost at 300 K. Another order, even of nearly the same energy, can halve or double a heavy mass.", "Values are capped at 50 mₑ. A heavier mass is only rough, and the interpolation's noise can make it far too light.", "The remaining notes are on the crystal's structure and ground state.", "r²SCAN can choose the wrong magnetic order, or give one to a crystal that really has none."], "caution": "Some of these results are doubtful; see the notes after them.", "values": {"electron_mass_mₑ": "over 50", "electron_masses_by_direction_mₑ": {"in the ab plane": "over 50", "along c": "over 50"}, "electron_density_of_states_mass_mₑ": 25, "effective_density_of_conduction_states_at_300_K_per_cm3": 3.1e+21, "conduction_bottom_at": "Γ", "distance_to_the_next_conduction_band_of_its_spin_eV": 0.0, "distance_to_the_conduction_bottom_of_the_other_spin_eV": 1.38, "hole_mass_mₑ": "over 50", "hole_masses_by_direction_mₑ": {"in the ab plane": "over 50", "along c": "over 50"}, "hole_density_of_states_mass_mₑ": 22, "effective_density_of_valence_states_at_300_K_per_cm3": 2.7e+21, "valence_top_at": "M", "distance_to_the_next_valence_band_of_its_spin_eV": 0.0, "distance_to_the_valence_top_of_the_other_spin_eV": 2.84}, "structure": {"cell": {"a": 5.249, "c": 11.578}, "sites": [["K", "2b", 0, 0, 0], ["Li", "2c", "1/3", "2/3", 0.25], ["Tc", "2d", "2/3", "1/3", 0.25], ["F", "12i", 0.014, 0.3728, 0.6564]], "relaxed_in": "r²SCAN", "starting_structure": "a calculated one from the Alexandria database"}, "ground_state": {"method": "r²SCAN", "program": "dft", "energy_above_hull_meV_per_atom": 17, "magnetic_order": "ferromagnetic", "kind_of_order_is_decided_in_this_method": false}, "notes_on_the_results": {"notes": ["Electrons, whose edge lies at Γ: 120 mₑ in the ab plane and 430 along c, with a harmonic mean of 150. Their density-of-states mass, that of one band with both spins which would hold as many carriers as all their valleys do, is 25.0 mₑ. At the edge's own wavevector, the next band of its spin lies 0.02 eV higher. Among the states within 0.1 eV of the edge, that vertical distance falls to zero. The other spin's edge lies about 1.38 eV higher.", "Holes, whose edge lies at M: 52 mₑ in the ab plane and 120 along c, with a harmonic mean of 64. Their density-of-states mass, that of one band with both spins which would hold as many carriers as all their valleys do, is 22.4 mₑ. At the edge's own wavevector, the next band of its spin lies 0.04 eV lower. Among the states within 0.1 eV of the edge, that vertical distance falls to zero. The other spin's edge lies about 2.84 eV lower.", "The remaining notes are on the crystal's structure and ground state.", "The magnetic order is undecided, since the lowest states are too close to rank with confidence.", "Without a U, the gap in r²SCAN of a compound with moments on an open d shell can be several times too narrow."], "on_the_method": {"known_error": "We have no test on magnets or on bands as narrow as its electrons' and holes', whose masses depend strongly on the functional, and whose real carriers often hop as small polarons."}}, "run_times": {"this_property": ["r²SCAN single point with band energies, 5 runs (18 atoms, 196 k-points, spin-polarised): from 9 s (bands at 1 k-point) to 52 s (bands at 320 k-points) on 16 vCPUs, summing to 3.0 min.", "BoltzTraP2, band interpolation and Boltzmann transport (18 atoms, 12 bands, 35 irreducible k-points): 6 s on 4 vCPUs (Intel Xeon).", "Together these used 48 vCPU-minutes."]}}